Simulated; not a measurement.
{"step": "CoCl* → Co* + Cl*", "face": "CoSi₂(110)", "about": "Part of a network of reactions for the thermal atomic layer deposition of CoSi2 on itself. The slab was cut from the crystal at rev-vdW-DF2's lattice (a = 5.349 Å), and is 7.6 Å thick, with its lowest 60% of atoms held and Co and Si outermost. In rev-vdW-DF2 its surface energy is 16% above that of the lowest face that was tried, (111), at chemical potentials midway between those of the film's equilibria with its two neighbouring solids. In rev-vdW-DF2's tests of this slab with Cl, CO and an adatom, a finer k-mesh than the energies' moved an energy of adsorption by up to 0.03 eV (1.8%), a wider cell (where the site was the same) by 0.02 eV (1.3%), and more held layers by 0.03 eV (1.8%), where the percentages are of those energies' mean size.", "method": "Plane-wave PAW DFT in our DFT code. rev-vdW-DF2 made the structures and vibrations, from starts that learned potentials proposed, and r²SCAN+rVV10, optB88-vdW and RPBE are single points on those structures. optB88-vdW is close kin to rev-vdW-DF2, so their agreement shows little, and RPBE has no dispersion, so it binds large fragments too weakly. A star marks what is adsorbed. Each fragment is alone in its cell on a clean face, where a film that grows is crowded and rough. Energies are electronic, with no zero-point energy unless they say so. The slab is Co30Si60, with its lowest 54 atoms held, in a cell of 1.21 nm² by 22.5 Å, with a dipole correction. Its k-mesh is 2×2 shifted for structures and 3×3 shifted for energies, which are extrapolated from a Gaussian smearing of 0.2 eV. Each energy had a search for lower electronic states. rev-vdW-DF2's also tested for a magnet, and the other methods have spin only where it found one. Wavenumbers are with the slab held still, so by the reduced mass the stretch of a bond to one of its atoms is too low, by up to about half where that atom is much the lighter. Reactants and products are each at their lowest found, and apart, from runs that aren't among those timed here. Atoms count as bonded within 1.22 times the sum of their covalent radii plus 0.1 Å, and hollows of different stacking aren't told apart.", "search": "The learned potential PET-MAD began 18 scans and 40 guesses with the bonds half made, and refined the lowest, which it also tried at 24 other places. Another learned potential climbed from 32 copies of the lowest tops. DFT tried 3 of the lowest paths, and a lower one may exist. Moves between sites and conformers are taken to be faster than the step. One calculator jumped between all these structures, which is the likely cause of any warning on its trajectory's energy.", "known_errors": ["Against 15 barriers of small molecules on Ru, Rh, Ir and NiAl, derived from measurements (three are those of functionals that match molecular beams, one of them RPBE), the mean absolute error was 0.41 eV (46% of the mean size) in rev-vdW-DF2, 0.50 (55%) in r²SCAN+rVV10, 0.35 (39%) in optB88-vdW and 0.16 (18%) in RPBE. On average rev-vdW-DF2 put the 7 from the gas 0.56 eV (77%) too low, the 5 splittings on the surface 0.29 eV (31%) too low and the 3 recombinations 0.28 eV (22%) too high. In rev-vdW-DF2, 29 differences between them of over 0.2 eV (0.87 on average) were 58% off, and 86% had the right sign. So rev-vdW-DF2 missed our pass mark (0.2 eV and 25%, with differences under 50% off and 85% right in sign). RPBE met it. Trends between faces are barely tested. No measured case had a halogen, a precursor or a large ligand, or was on Mo or a silicide.", "In all 26 whole reactions that were checked against tabulated enthalpies (of metal halides, carbonyls and RuO₄), all four methods put the way from the gaseous precursor to the film too far uphill, by a mean 1.6 to 1.9 eV a molecule (47% to 57% of the mean size). Their spread doesn't show this error, and how it's shared among the steps is unknown.", "A random 162 steps were searched again on PET-MAD alone, about three times as hard and from another seed. In rev-vdW-DF2 its top was over 0.1 eV lower (about 14% of a typical barrier) in 24, and that much higher in 11. Only 10 of the lower ones were converged saddles that lead to the products, and those were at most 0.5 eV lower.", "As a test of the program alone, VASP made r²SCAN+rVV10 single points on the same structures for 1099 steps of smaller fragments without spin. Its barriers differed from our DFT code's by a mean 0.004 eV (0.6% of their mean size), and by at most 0.03."], "outcome": "The top is a saddle that was converged on DFT's forces, with a negative curvature along its mode. DFT relaxations from its two sides gave the structures before and after it. Those could stop at 0.05 eV/Å, so either may be a shelf and no true minimum.", "top_above_the_reactants_eV": {"rev-vdW-DF2": 0.05, "r²SCAN+rVV10": 0.11, "optB88-vdW": 0.0, "RPBE": -0.02, "range": "0.13 eV, of values near zero (0.11 eV without RPBE)"}, "reaction_energy_eV": {"rev-vdW-DF2": -0.51, "r²SCAN+rVV10": -0.54, "optB88-vdW": -0.54, "RPBE": -0.55, "range": "0.04 eV, 7% of their mean size (0.03 eV without RPBE)", "signs": "agree"}, "rates": {"about": "By transition-state theory, at kT/h over the highest in free energy of the top and the two sides, with no tunnelling, diffusion or count of equivalent paths. Where two fragments meet, a constant is per site, and is to be multiplied by both coverages. The adsorbate's atoms vibrate harmonically on a rigid slab, with imaginary modes and those under 50 cm⁻¹ raised to that, which understates the entropy of what is loosely bound.", "°C": [200, 300, 400], "forward": {"rev-vdW-DF2_zero_point_change_to_the_top_eV": 0.0, "rev-vdW-DF2_prefactor_over_the_top_at_300_°C_per_s": "1.8e+12", "log10_rate_constant_per_s": {"rev-vdW-DF2": [11.8, 11.8, 11.9], "r²SCAN+rVV10": [11.1, 11.3, 11.4], "optB88-vdW": [12.3, 12.3, 12.3], "RPBE": [12.5, 12.5, 12.4], "range": [1.4, 1.2, 1.0], "range_without_RPBE": [1.2, 1.0, 0.9]}}, "backward": {"rev-vdW-DF2_zero_point_change_to_the_top_eV": -0.01, "rev-vdW-DF2_prefactor_over_the_top_at_300_°C_per_s": "5.6e+12", "log10_rate_constant_per_s": {"rev-vdW-DF2": [6.9, 8.0, 8.7], "r²SCAN+rVV10": [6.0, 7.2, 8.0], "optB88-vdW": [7.1, 8.1, 8.8], "RPBE": [7.2, 8.2, 8.9], "range": [1.2, 1.0, 0.9], "range_without_RPBE": [1.1, 0.9, 0.8]}}}, "in_rev-vdW-DF2": {"apart": {"CoCl*": "Co to 4 Co and 6 Si; Cl to 1 Co and 1 Si", "Co*": "Co to 4 Co and 6 Si", "Cl*": "Cl to 1 Co and 1 Si"}, "along_the_path": {"before": {"eV_against_the_top_on_the_structures_mesh": -0.05, "parting_Co1–Cl2_Å": 2.39, "bonded": "Co to 4 Co and 6 Si; Cl to 1 Si"}, "top": {"eV_against_the_top_on_the_structures_mesh": 0.0, "parting_Co1–Cl2_Å": 2.8, "bonded": "Co to 4 Co and 6 Si; Cl to 1 Si"}, "after": {"eV_against_the_top_on_the_structures_mesh": -0.44, "parting_Co1–Cl2_Å": 3.95, "bonded": "Co to 4 Co and 6 Si; Cl to 1 Co and 1 Si"}}, "at_the_top": {"bonds_to_the_slab_Å": {"Co1–Si(s)": [2.35, 2.35, 2.36, 2.37, 2.47, 2.48], "Co1–Co(s)": [2.58, 2.61, 2.66, 2.67], "Cl2–Si(s)": [2.22]}, "bader_charge_e": -0.77, "bader_charges_e": {"Co1": -0.12, "Cl2": -0.65}, "work_function_eV": {"clean": 5.09, "with_it": 5.19}, "d_band_centre_of_the_bonded_atoms_when_clean_eV": -1.32, "largest_move_of_a_slab_atom_Å": 0.19, "wavenumbers_cm-1": "62i 66 187 192 205 250", "structure_Å": "Co1 0.00 0.00 -0.03; Cl2 0.08 1.77 2.14; Co(s) 0.58 -1.70 -1.87; Co(s) -0.63 1.83 -1.79; Si(s) 1.29 0.51 -1.95; Si(s) -1.34 -0.41 -1.94; Co(s) -2.53 -0.85 -0.02; Co(s) 2.50 0.90 -0.07; Si(s) -0.69 -2.25 0.05; Si(s) -2.07 1.36 -0.07; Si(s) 1.93 -1.34 0.03; Si(s) 0.71 2.36 0.10"}}, "run_times": ["a search for a fragment's poses with the learned potential PET-MAD (92 atoms): 138 s on 16 vCPUs (AMD EPYC).", "a search for a step's saddles with the learned potential PET-MAD (92 atoms): 455 s on 16 vCPUs (Intel Xeon).", "rev-vdW-DF2 search for a saddle and its ends in our DFT code, with the learned potential PET-MAD choosing the steps, 2 runs (92 atoms): 624 to 814 s each on 16 vCPUs (AMD EPYC).", "rev-vdW-DF2 relaxation of a slab in our DFT code (90 atoms): 25 s on 16 vCPUs (AMD EPYC).", "rev-vdW-DF2 single point on a slab in our DFT code, with a search for lower electronic states, 3 runs (90 to 92 atoms): 28 to 273 s each on 16 vCPUs (AMD EPYC).", "r²SCAN+rVV10 single point on a slab in our DFT code, with a search for lower electronic states, 2 runs (90 to 92 atoms): 234 to 385 s each on 16 vCPUs (Intel Xeon).", "optB88-vdW single point on a slab in our DFT code, with a search for lower electronic states, 2 runs (90 to 92 atoms): 46 to 72 s each on 16 vCPUs (AMD EPYC, Intel Xeon).", "RPBE single point on a slab in our DFT code, with a search for lower electronic states, 2 runs (90 to 92 atoms): 50 to 54 s each on 16 vCPUs (AMD EPYC, Intel Xeon).", "searches for saddles and their ends with a learned potential, and not DFT (92 atoms): 32 s on one shared H100.", "rev-vdW-DF2 force constants of an adsorbate by finite differences in our DFT code (92 atoms): 269 s on 16 vCPUs (Intel Xeon)."]}